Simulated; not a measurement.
{"formula": "Sc4TiPd5", "space_group": "P4/mmm", "property": "plasma frequency and Fermi velocity", "method": {"name": "r²SCAN", "program": "The DFT code and BoltzTraP2 26.3.1", "known_error": "In our tests on 28 metals, its plasma frequencies missed the measured ones by 13% in the median and were mostly too high, most of all in the magnets Fe and FeSn, at 1.7 and 2.6 times the measured."}, "notes": ["BoltzTraP2 interpolated the bands from 1890 irreducible k-points. The sums over the Fermi surface are at 300 K, without spin–orbit coupling. The plasma frequency is Drude's, unscreened. All electrons are taken to have one mean free path λ, which isn't calculated. Correlations that make electrons heavier are left out.", "These are the figures of the magnetic order that is given, and can change much with that order.", "The remaining notes are on the crystal's structure and ground state.", "r²SCAN can give a metal moments that are too large, or that the real one lacks, and can choose the wrong order."], "caution": "The crystal's structure or ground state is in some doubt; see the notes after the results.", "structure": {"cell": {"a": 3.276, "c": 16.264}, "sites": [["Sc", "2g", 0, 0, 0.1941], ["Sc", "2g", 0, 0, 0.3978], ["Ti", "1a", 0, 0, 0], ["Pd", "1d", 0.5, 0.5, 0.5], ["Pd", "2h", 0.5, 0.5, 0.0896], ["Pd", "2h", 0.5, 0.5, 0.2954]], "relaxed_in": "r²SCAN", "starting_structure": "a calculated one from the Alexandria database"}, "values": {"plasma_frequency_eV": 5.25, "rms_fermi_velocity_1e5_m_per_s": 4.97, "resistivity_times_mean_free_path_1e-16_ohm_m2": 9.7, "lowest_plasma_frequency_eV": 3.99, "highest_plasma_frequency_eV": 5.78, "resistivity_times_mean_free_path_along_best_axis_1e-16_ohm_m2": 8.32, "resistivity_times_mean_free_path_along_worst_axis_1e-16_ohm_m2": 14.6, "spin_polarisation_of_current_percent": -8}, "ground_state": {"method": "r²SCAN", "program": "dft", "energy_above_hull_meV_per_atom": 31, "magnetic_order": "ferromagnetic", "kind_of_order_is_decided_in_this_method": false}, "notes_on_the_results": {"notes": ["The plasma frequency is 5.78 eV in the ab plane and 3.99 along c, with a root mean square of 5.25.", "The resistivity times λ is 8.32 × 10⁻¹⁶ Ω m² in the ab plane and 14.6 along c, with a harmonic mean of 9.70.", "The mean plasma frequency is 3.57 eV for the majority spin and 3.85 eV for the minority spin, which add in squares. In these sums the two spins have 0.46 and 0.28 states per eV and atom, with root-mean-square velocities of 4.30 and 5.91 × 10⁵ m/s. With one relaxation time, the current's spin polarisation is 8%, in favour of the minority spin.", "The remaining notes are on the crystal's structure and ground state.", "The magnetic order is undecided, since the lowest states are too close to rank with confidence."]}, "run_times": {"this_property": ["r²SCAN single point with band energies, 13 runs (10 atoms, 512 k-points, spin-polarised): from 17 s (bands at 56 k-points) to 47 s (bands at 473 k-points) on 16 vCPUs (AMD EPYC), summing to 6.8 min.", "BoltzTraP2, band interpolation and Boltzmann transport, 5 runs (10 atoms, 20 bands): from 12 s (128 irreducible k-points) to 43 s (1,890 irreducible k-points) on 4 vCPUs (AMD EPYC), summing to 1.7 min.", "Together these used 1.9 vCPU-hours."]}}